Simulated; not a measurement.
{"formula": "La2RuCuZn", "space_group": "P2_1/m", "property": "relaxed structure and formation energy", "method": {"name": "r²SCAN", "program": "dft", "known_error": "On alloys and other crystals with few anions or none in our tests, it missed measured formation enthalpies by 0.05 eV per atom and volumes by 1.5% on average. Its competing phases and elements may have used any of our builds. Put on one zero, their energies agreed within 0.13 meV per atom in nine of ten, but about one magnetic run in fifty ended in another state."}, "notes": ["A learned potential took the relaxation's first steps, and DFT finished it. No distortion of lower symmetry was looked for, except any that an order of spins or orbitals brings, so the crystal may be unstable against one.", "The hull is built from a list of measured and predicted phases of these elements, in the same method. Most of those were relaxed by a learned potential and then loosely by DFT, which in a few left the potential's cell as it was.", "In our tests the cohesive energies of 22 transition metals missed by 0.4 eV per atom on average, and a compound carries its elements' errors in proportion.", "The states at the Fermi level are averaged over about 0.1 eV.", "A label such as La1 counts that element's sites, in the structure's order.", "The formation energy is relative to double hcp La, hcp Ru, fcc Cu and hcp Zn.", "Our list of phases has no other structure of this formula, so none was compared."], "structure": {"cell": {"a": 6.953, "b": 4.266, "c": 7.947, "beta": 105.58}, "sites": [["La", "2e", 0.1243, 0.25, 0.3348], ["La", "2e", 0.2839, 0.25, 0.9407], ["Ru", "2e", 0.8479, 0.25, 0.9006], ["Cu", "2e", 0.5403, 0.25, 0.6376], ["Zn", "2e", 0.6273, 0.25, 0.3511]], "relaxed_in": "r²SCAN", "before_relaxation": {"source": "a calculated one from the Alexandria database", "space_group": "P2_1/m", "cell": {"a": 7.097, "b": 4.294, "c": 7.883, "beta": 105.31}, "sites": [["La", "2e", 0.1266, 0.25, 0.3386], ["La", "2e", 0.2823, 0.25, 0.939], ["Ru", "2e", 0.8551, 0.25, 0.9006], ["Cu", "2e", 0.5431, 0.25, 0.645], ["Zn", "2e", 0.6333, 0.25, 0.3505]]}}, "values": {"formation_energy_eV_per_atom": -0.242, "energy_above_hull_meV_per_atom": 93, "cohesive_energy_eV_per_atom": 4.15, "band_gap_eV": 0.0, "states_at_fermi_level_per_eV_per_atom": 0.66, "unenhanced_sommerfeld_coefficient_mJ_per_K2_per_mol_of_atoms": 1.57, "density_g_per_cm3": 7.43, "volume_Å3_per_atom": 22.71, "magnetic_order": "none", "dimensions_of_bonding": 3, "is_polar": false, "nearest_neighbours_Å": {"Cu–Zn": 2.44, "Ru–Cu": 2.56, "La–Ru": 2.76}, "neighbours": {"La1": "3 Ru (2 at 2.88 and 1 at 3.47 Å), 3 Cu (2 at 3.12 and 1 at 3.23 Å), 4 Zn (2 at 3.38, 1 at 3.46 and 1 at 3.49 Å) and 3 La (1 at 3.59 and 2 at 3.75 Å)", "La2": "3 Ru (2 at 2.76 and 1 at 2.96 Å), 3 Zn (2 at 3.33 and 1 at 3.49 Å), 1 Cu at 3.36 Å and 5 La (1 at 3.59, 2 at 3.60 and 2 at 3.75 Å)", "Ru": "1 Cu at 2.56 Å, 6 La (5 at 2.76 to 2.96 and 1 at 3.47 Å) and 2 Ru at 3.12 Å", "Cu": "3 Zn (2 at 2.44 and 1 at 2.51 Å), 1 Ru at 2.56 Å, 2 Cu at 3.00 Å and 4 La (2 at 3.12, 1 at 3.23 and 1 at 3.36 Å)", "Zn": "3 Cu (2 at 2.44 and 1 at 2.51 Å) and 7 La at 3.33 to 3.49 Å"}, "shortest_distances_of_other_pairs_Å": {"Zn–Zn": 3.94, "Ru–Zn": 3.99}, "lowest_mixture_of_other_formulas": [{"formula": "La5Ru3Zn2", "space_group": "I2_13", "share_of_atoms": 0.667, "formation_energy_eV_per_atom": -0.392, "structure_is_by_analogy": true}, {"formula": "LaCu5", "space_group": "P6/mmm", "share_of_atoms": 0.133, "formation_energy_eV_per_atom": -0.137, "structure_is_from": "the Materials Project"}, {"formula": "LaCu2Zn3", "space_group": "P6/mmm", "share_of_atoms": 0.133, "formation_energy_eV_per_atom": -0.313, "structure_is_by_analogy": true}, {"formula": "LaCu2", "space_group": "P6/mmm", "share_of_atoms": 0.067, "formation_energy_eV_per_atom": -0.195, "structure_is_from": "the Materials Project"}], "energy_above_that_mixture_meV_per_atom": 93}, "notes_on_the_results": {"notes": ["No lower state came from starting with parallel or opposed spins."]}, "run_times": {"relaxation_and_ground_state": ["The learned potential PET-MAD, first guess at the structure, which DFT may not use (10 atoms): 14 s on 4 vCPUs (Intel Xeon).", "r²SCAN single point, 3 runs (10 atoms): from 12 s (150 k-points, light settings) to 28 s (48 k-points, spin-polarised) on 4 vCPUs (Intel Xeon), summing to 57 s.", "r²SCAN single point, 9 runs: from 6 s (10 atoms, 140 k-points, spin-polarised, light settings) to 24 s (20 atoms, 75 k-points, spin-polarised, light settings) on 16 vCPUs, summing to 1.8 min.", "r²SCAN relaxation (10 atoms, 168 k-points, 8 steps): 12 s on 16 vCPUs (AMD EPYC).", "r²SCAN single point with band energies (10 atoms, 200 k-points, bands at 281 k-points): 9 s on 16 vCPUs (AMD EPYC).", "Together these used 38 vCPU-minutes."]}}